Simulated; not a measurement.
{"formula": "Mg14SiBi", "space_group": "Amm2", "property": "optical response and colour of a metal", "method": {"name": "r²SCAN", "program": "dft", "known_error": "In our tests on 21 metals, its reflectance near 633 nm missed the measured one by 4 percentage points in the median, but by 19 to 28 in copper, TiN and AuAl₂, and in an earlier test by 38 in VN."}, "notes": ["The spectrum is that of independent particles, without local fields or spin–orbit coupling. The free electrons' damping isn't calculated, but taken as 0.1 eV. The transitions between bands are smeared by 0.1 eV, and their lifetimes, which would smooth peaks and dips, are left out.", "A reflectance is a flat surface's at normal incidence, and the colour is that of its mirror reflection in daylight. They and ε are means over polarisations. The film is free-standing and has that mean ε, and the sunlight is AM1.5G. The sphere is far smaller than the wavelength, and a value for a range is a mean over photon energy.", "The lowest plasmon is taken as the first energy at which ε₁ rises through zero with an ε₂ under 2, or under 5 if that zero is sharp. The strongest peak of energy loss can lie far higher. Over 8 eV ε₁ often grazes zero, so the plasmon can be many eV wide, and another zero could have counted. Its energy hasn't been tested against measurement."], "caution": "The crystal's structure or ground state is in some doubt; see the notes after the results.", "structure": {"cell": {"a": 10.201, "b": 6.495, "c": 10.837}, "sites": [["Mg", "2a", 0, 0, 0.0012], ["Mg", "2a", 0, 0, 0.5], ["Mg", "4c", 0.2442, 0, 0.6746], ["Mg", "4c", 0.2555, 0, 0.1719], ["Mg", "4d", 0, 0.247, 0.2523], ["Mg", "4e", 0.5, 0.2477, 0.7524], ["Mg", "8f", 0.2552, 0.2412, 0.9233], ["Si", "2b", 0.5, 0, 0.0133], ["Bi", "2b", 0.5, 0, 0.5059]], "relaxed_in": "r²SCAN", "starting_structure": "a calculated one from the Alexandria database"}, "values": {"unscreened_plasma_energy_of_free_electrons_eV": 5.33, "least_unscreened_plasma_energy_over_polarisations_eV": 5.07, "polarisation_of_plasmon_and_onset": "none, as they are those of the mean ε", "lowest_plasmon_eV": 11.66, "interband_onset_eV": null, "reflectance_percent": {"450 nm": 85, "550 nm": 85, "633 nm": 85, "650 nm": 85}, "permittivity_at_633_nm": {"ε1": -29, "ε2": 16}, "interband_ε2": {"0.5 eV": 181, "0.75 eV": 110, "1 eV": 73, "1.25 eV": 48, "1.5 eV": 30, "2 eV": 15, "3 eV": 4.6, "5 eV": 1.2}, "plasmonic_quality_−ε1/ε2_at_633_nm": 1.8, "colour_CIELAB": {"L*": 94, "a*": 0, "b*": 0, "C*": 0}, "sunlight_absorbed_by_an_opaque_piece_percent": 15, "daylight_through_a_10_nm_film_percent": 19, "width_of_hyperbolic_range_eV": 0.0, "absorption_of_a_small_sphere_in_water_um2_per_um3": {"400 to 700 nm": 6.7, "700 to 1350 nm": 1.5}, "mean_interband_ε2_from_800_to_2500_nm": 81}, "ground_state": {"method": "r²SCAN", "program": "dft", "energy_above_hull_meV_per_atom": 123, "magnetic_order": "none"}, "notes_on_the_results": {"notes": ["The free electrons' plasma energy is 5.33 eV (5.4 along a, 5.5 along b and 5.1 along c). With the transitions between bands, the lowest plasmon lies at 11.66 eV, where the mean ε₁ rises through zero and ε₂, with the free electrons' part, is 0.10.", "The mean ε₂ of the transitions between bands is already over 1 at 0.3 eV, the lowest energy that is looked at, so no onset is given. A clear window, in which it stays under 1 just above the plasmon, is looked for only where the plasmon lies under 5 eV.", "The absorption of a small sphere of it in water has no strong, clear peak between 0.5 and 5 eV, but rises to 224 μm² per μm³ by 5 eV. The sphere's plasmon needs ε₁ near −3.5 and a small ε₂.", "The remaining notes are on the crystal's structure and ground state.", "Another structure of this formula, one from the Materials Project in space group P-6m2, lies 23 meV per atom below the crystal."]}, "run_times": {"this_property": ["r²SCAN single point with independent-particle optics (16 atoms, 180 k-points, 185 bands, k·p interpolation between the k-points): 80 s on 16 vCPUs (Intel Xeon)."]}}